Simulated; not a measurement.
{"fragment": "cyclo[CCHCHCHCH]", "formula": "C5H4", "face": "Rh(111)", "about": "Part of a network of reactions for the thermal atomic layer deposition of Rh on itself. The slab was cut from the crystal at rev-vdW-DF2's lattice (a = 3.811 Å), and is 6.6 Å thick, with its lowest 50% of atoms held. In rev-vdW-DF2's tests of this slab with Cl, CO and an adatom, a finer k-mesh than the energies' moved an energy of adsorption by up to 0.01 eV (0.6%), a wider cell (where the site was the same) by 0.04 eV (2.1%), and more held layers by 0.06 eV (3.0%), where the percentages are of those energies' mean size. The clean slab has no moment in rev-vdW-DF2, but r²SCAN+rVV10 has a magnetic state that is 3 meV an atom lower, which isn't used.", "method": "Plane-wave PAW DFT. rev-vdW-DF2 made the structures and vibrations, from starts that learned potentials proposed, and r²SCAN+rVV10, optB88-vdW and RPBE are single points on those structures. optB88-vdW is close kin to rev-vdW-DF2, so their agreement shows little, and RPBE has no dispersion, so it binds large fragments too weakly. A star marks what is adsorbed. Each fragment is alone in its cell on a clean face, where a film that grows is crowded and rough. Energies are electronic, with no zero-point energy unless they say so. The slab is Rh64, with its lowest 32 atoms held, in a cell of 1.01 nm² by 22.5 Å, with a dipole correction. Its k-mesh is 2×2 shifted for structures and 3×3 shifted for energies, which are extrapolated from a Gaussian smearing of 0.2 eV. Each energy had a search for lower electronic states. rev-vdW-DF2's also tested for a magnet, and the other methods have spin only where it found one. Free molecules and solids were relaxed in rev-vdW-DF2 too, in cells and meshes of their own, and each method has one cutoff for them and the slab. Atoms count as bonded within 1.22 times the sum of their covalent radii plus 0.1 Å, and hollows of different stacking aren't told apart. Wavenumbers are with the slab held still, so by the reduced mass the stretch of a bond to one of its atoms is too low, by up to about half where that atom is much the lighter.", "search": "The learned potential PET-MAD relaxed 112 starts, which were made by docking it at random sites. It then tried 96 changes to the lowest. Another learned potential relaxed 144 more starts. DFT relaxed 5 of the proposed structures.", "known_errors": ["Against 9 binding energies of H, O and small molecules on Ru, Rh and Ir, derived from measurements, the mean absolute error was 0.33 eV (29% of the mean size) in rev-vdW-DF2, 0.49 (43%) in r²SCAN+rVV10, 0.33 (29%) in optB88-vdW and 0.29 (25%) in RPBE. In rev-vdW-DF2, all of them were too strong. RPBE's error is mostly that of NH₃ and two alkanes, which it binds too weakly or not at all. In rev-vdW-DF2, 7 differences between them of over 0.2 eV (0.61 on average) were 25% off, and 100% had the right sign. So rev-vdW-DF2 missed our pass mark (0.2 eV and 25%, with differences under 50% off and 85% right in sign). Trends between faces are barely tested. No measured case had a halogen, a precursor or a large ligand, or was on Mo or a compound.", "A random 75 early fragments were searched again, about three times as hard and from another seed. In rev-vdW-DF2 that found a state over 0.1 eV lower (3% of a mean formation energy) in 6 of them, by at most 0.8 eV. The larger ones among them had had about 50 to 65 starts on PET-MAD, where later ones have 112."], "first_starts_that_became_something_else_on_PET-MAD": {"cyclo[CCHCCHCH]* + H*": 1}, "formation_energy_eV": {"reaction": "5 CH4(g) → cyclo[CCHCHCHCH]* + 8 H2(g)", "rev-vdW-DF2": 4.81, "r²SCAN+rVV10": 5.31, "optB88-vdW": 4.9, "RPBE": 6.66, "range": "1.85 eV, 34% of their mean size (0.50 eV without RPBE)", "signs": "agree"}, "in_rev-vdW-DF2": {"bonded": "C to 3 Rh; C to 1 Rh (×4)", "bonds_to_the_slab_Å": {"C1–Rh(s)": [2.06, 2.38, 2.4], "C2–Rh(s)": [2.07], "C4–Rh(s)": [2.31], "C6–Rh(s)": [2.3], "C8–Rh(s)": [2.07]}, "own_bonds_Å": {"C1–C2": 1.48, "C2–H3": 1.09, "C2–C4": 1.48, "C4–H5": 1.09, "C4–C6": 1.43, "C6–H7": 1.09, "C1–C8": 1.48, "C6–C8": 1.48, "C8–H9": 1.09}, "bader_charge_e": -0.29, "bader_charges_e": {"C1": -0.2, "C2": -0.1, "H3": 0.07, "C4": -0.09, "H5": 0.07, "C6": -0.09, "H7": 0.07, "C8": -0.1, "H9": 0.07}, "work_function_eV": {"clean": 5.43, "with_it": 4.72}, "d_band_centre_of_the_bonded_atoms_when_clean_eV": -1.77, "largest_move_of_a_slab_atom_Å": 0.3, "wavenumbers_cm-1": "90 158 171 280 355 397 595 618 722 751 759 761 792 863 927 938 975 1030 1072 1206 1211 1285 1347 3062 3062 3095 3109", "poses_and_their_eV_above_it_on_the_structures_mesh": [["C to 3 Rh; C to 1 Rh (×4)", 0.0], ["C to 3 Rh; C to 1 Rh (×4)", 0.05]], "structure_Å": "C1 0.00 0.00 1.69; C2 -1.18 0.83 2.02; H3 -2.09 0.43 2.46; C4 -0.71 2.21 2.29; H5 -1.32 2.96 2.79; C6 0.72 2.20 2.29; H7 1.34 2.95 2.78; C8 1.18 0.83 2.01; H9 2.09 0.42 2.46; Rh(s) 1.43 0.84 -0.04; Rh(s) 0.02 -1.46 0.24; Rh(s) -1.39 0.85 -0.04; Rh(s) 0.02 3.12 0.30"}, "run_times": ["a search for a fragment's poses with the learned potential PET-MAD (73 atoms): 491 s on 16 vCPUs (AMD EPYC).", "relaxations with a learned potential, and not DFT (73 atoms): 28 s on one shared H100.", "rev-vdW-DF2 relaxation of a slab, 6 runs (64 to 73 atoms): 27 to 151 s each on 16 vCPUs (AMD EPYC).", "rev-vdW-DF2 single point on a slab, with a search for lower electronic states, 3 runs (64 to 73 atoms): 21 to 313 s each on 16 vCPUs (AMD EPYC).", "r²SCAN+rVV10 single point on a slab, with a search for lower electronic states, 2 runs (64 to 73 atoms): 103 to 203 s each on 16 vCPUs (AMD EPYC).", "optB88-vdW single point on a slab, with a search for lower electronic states, 2 runs (64 to 73 atoms): 43 to 69 s each on 16 vCPUs (AMD EPYC).", "RPBE single point on a slab, with a search for lower electronic states, 2 runs (64 to 73 atoms): 26 to 58 s each on 16 vCPUs (AMD EPYC).", "rev-vdW-DF2 force constants of an adsorbate by finite differences in the DFT code, 2 runs (73 atoms): 449 to 537 s each on 16 vCPUs (AMD EPYC)."]}